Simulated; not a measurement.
{"formula": "Ca2Rh3CuGe4", "space_group": "P-4m2", "property": "electric field gradients and quadrupole couplings", "method": {"name": "r²SCAN", "program": "dft", "known_error": "In our tests on 74 crystals, 83 quadrupole couplings of various elements lay typically 10% from the measured ones, and within 25% four times in five, though small ones can be far off."}, "notes": ["The gradients are for atoms at rest. Vzz is the tensor's principal value of largest size. A coupling is the size of eQVzz/h, for the isotope's tabulated quadrupole moment Q (Stone, IAEA, INDC(NDS)-0833, 2021). A site's number counts its element's sites in the structure's order."], "caution": "Some of these results are doubtful; see the notes after them.", "values": {"sites": {"Ca": {"Vzz_1e21_V_per_m2": 1.2, "asymmetry": 0.36, "isotope": "43Ca", "quadrupole_coupling_size_MHz": 1.18, "highest_NQR_line_MHz": 0.249}, "Rh1": {"Vzz_1e21_V_per_m2": 1.46, "asymmetry": 0.0}, "Rh2": {"Vzz_1e21_V_per_m2": -2.33, "asymmetry": 0.27}, "Cu": {"Vzz_1e21_V_per_m2": 3.12, "asymmetry": 0.0, "Vzz_axis": "along c", "isotope": "63Cu", "quadrupole_coupling_size_MHz": 16.6, "highest_NQR_line_MHz": 8.3}, "Ge1": {"Vzz_1e21_V_per_m2": -6.08, "asymmetry": 0.0, "isotope": "73Ge", "quadrupole_coupling_size_MHz": 28.8, "highest_NQR_line_MHz": 4.8}, "Ge2": {"Vzz_1e21_V_per_m2": -7.32, "asymmetry": 0.0, "isotope": "73Ge", "quadrupole_coupling_size_MHz": 34.7, "highest_NQR_line_MHz": 5.78}, "Ge3": {"Vzz_1e21_V_per_m2": 3.48, "asymmetry": 0.19, "isotope": "73Ge", "quadrupole_coupling_size_MHz": 16.5, "highest_NQR_line_MHz": 2.74}}}, "structure": {"cell": {"a": 4.226, "c": 9.985}, "sites": [["Ca", "2g", 0, 0.5, 0.2507], ["Rh", "1a", 0, 0, 0], ["Rh", "2g", 0, 0.5, 0.6285], ["Cu", "1b", 0.5, 0.5, 0], ["Ge", "1c", 0.5, 0.5, 0.5], ["Ge", "1d", 0, 0, 0.5], ["Ge", "2g", 0, 0.5, 0.8735]], "relaxed_in": "r²SCAN", "starting_structure": "a calculated one from the Alexandria database"}, "ground_state": {"method": "r²SCAN", "program": "dft", "energy_above_hull_meV_per_atom": 117, "magnetic_order": "none"}, "notes_on_the_results": {"notes": ["By Löwdin's projections, Cu's d orbitals hold 9.70 electrons, and dxy + dx²−y² − (dxz + dyz)/2 − dz² is −0.02, with z along the axis of Vzz. These counts move charge from anions to cations, so they compare only between sites with like neighbours, and to about 0.03 electron. A positive imbalance makes Vzz more positive, but uneven p orbitals, which aren't counted, often outweigh it.", "At Ca, Rh1, Rh2, Ge1, Ge2 and Ge3, a coarser mesh of k-points may change the gradient by up to a quarter, or by 0.04 × 10²¹ V/m² where it is small."]}, "run_times": {"this_property": ["r²SCAN single point with electric field gradients (10 atoms, 2,250 k-points): 66 s on 16 vCPUs (Intel Xeon).", "r²SCAN single point with electric field gradients (10 atoms, 1,024 k-points): 90 s on 4 vCPUs (Intel Xeon).", "r²SCAN single point (10 atoms, 486 k-points): 85 s on 4 vCPUs (Intel Xeon).", "Together these used 29 vCPU-minutes."]}}